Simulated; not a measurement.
{"formula": "C5H13N3O4S", "space_group": "P-1", "property": "electric field gradients and quadrupole couplings", "method": {"name": "r²SCAN+rVV10", "program": "dft", "known_error": "In our tests on 74 crystals, 83 quadrupole couplings of various elements lay typically 10% from the measured ones, and within 25% four times in five, though small ones can be far off."}, "notes": ["The gradients are for atoms at rest. Vzz is the tensor's principal value of largest size. A coupling is the size of eQVzz/h, for the isotope's tabulated quadrupole moment Q (Stone, IAEA, INDC(NDS)-0833, 2021). A site's number counts its element's sites in the structure's order.", "Our tests had no ²H, and no ¹⁴N in a molecule. Where water or a CH₃, NH₃ or NH₄ group turns, a measured coupling is an average, and can be far smaller.", "The remaining notes are on the crystal's structure and ground state.", "In a crystal of molecules, the gap in r²SCAN+rVV10 was typically 35 to 45% narrower than by G₀W₀ in our tests."], "caution": "Some of these results are doubtful; see the notes after them.", "structure": {"cell": {"a": 6.592, "b": 6.662, "c": 11.487, "alpha": 76.13, "beta": 82.68, "gamma": 69.33}, "sites": [["C", "2i", 0.1397, 0.2563, 0.4059], ["C", "2i", 0.2377, -0.0036, 0.5906], ["C", "2i", 0.2377, 0.082, 0.3483], ["C", "2i", 0.3297, 0.871, 0.4166], ["C", "2i", 0.3393, 0.6804, 0.7957], ["H", "2i", 0.0718, 0.3328, 0.5745], ["H", "2i", 0.0883, 0.5331, 0.2131], ["H", "2i", 0.107, 0.2995, 0.9561], ["H", "2i", 0.2131, 0.6663, 0.1146], ["H", "2i", 0.1951, 0.364, 0.0575], ["H", "2i", 0.2469, 0.5962, 0.766], ["H", "2i", 0.2377, 0.1102, 0.2517], ["H", "2i", 0.3081, 0.973, 0.0743], ["H", "2i", 0.3319, 0.6512, 0.8935], ["H", "2i", 0.4198, 0.7311, 0.2715], ["H", "2i", 0.491, 0.5454, 0.4077], ["H", "2i", 0.5079, 0.6264, 0.7627], ["H", "2i", 0.5244, 0.7806, 0.0633], ["O", "2i", 0.0463, 0.4548, 0.3561], ["O", "2i", 0.1172, 0.5772, 0.125], ["O", "2i", 0.2282, 0.2486, 0.0105], ["O", "2i", 0.3776, 0.8139, 0.1026], ["N", "2i", 0.1452, 0.2044, 0.5298], ["N", "2i", 0.3306, 0.828, 0.5395], ["N", "2i", 0.4217, 0.7013, 0.3626], ["S", "2i", 0.2205, 0.9718, 0.7461]], "relaxed_in": "r²SCAN+rVV10", "starting_structure": "a measured one from the Crystallography Open Database"}, "values": {"sites": {"C1": {"Vzz_1e21_V_per_m2": -2.98, "asymmetry": 0.75}, "C2": {"Vzz_1e21_V_per_m2": 1.99, "asymmetry": 0.83}, "C3": {"Vzz_1e21_V_per_m2": 0.2, "asymmetry": 0.49}, "C4": {"Vzz_1e21_V_per_m2": 2.9, "asymmetry": 0.77}, "C5": {"Vzz_1e21_V_per_m2": 2.87, "asymmetry": 0.11}, "H1": {"Vzz_1e21_V_per_m2": 2.32, "asymmetry": 0.25, "isotope": "2H", "quadrupole_coupling_size_MHz": 0.161, "highest_NQR_line_MHz": 0.131}, "H2": {"Vzz_1e21_V_per_m2": 2.73, "asymmetry": 0.12, "isotope": "2H", "quadrupole_coupling_size_MHz": 0.189, "highest_NQR_line_MHz": 0.147}, "H3": {"Vzz_1e21_V_per_m2": 3.03, "asymmetry": 0.12, "isotope": "2H", "quadrupole_coupling_size_MHz": 0.209, "highest_NQR_line_MHz": 0.163}, "H4": {"Vzz_1e21_V_per_m2": 3.04, "asymmetry": 0.11, "isotope": "2H", "quadrupole_coupling_size_MHz": 0.21, "highest_NQR_line_MHz": 0.163}, "H5": {"Vzz_1e21_V_per_m2": 2.98, "asymmetry": 0.12, "isotope": "2H", "quadrupole_coupling_size_MHz": 0.206, "highest_NQR_line_MHz": 0.161}, "H6": {"Vzz_1e21_V_per_m2": 2.74, "asymmetry": 0.04, "isotope": "2H", "quadrupole_coupling_size_MHz": 0.19, "highest_NQR_line_MHz": 0.144}, "H7": {"Vzz_1e21_V_per_m2": 2.96, "asymmetry": 0.12, "isotope": "2H", "quadrupole_coupling_size_MHz": 0.205, "highest_NQR_line_MHz": 0.159}, "H8": {"Vzz_1e21_V_per_m2": 3.22, "asymmetry": 0.11, "isotope": "2H", "quadrupole_coupling_size_MHz": 0.223, "highest_NQR_line_MHz": 0.173}, "H9": {"Vzz_1e21_V_per_m2": 2.8, "asymmetry": 0.05, "isotope": "2H", "quadrupole_coupling_size_MHz": 0.193, "highest_NQR_line_MHz": 0.147}, "H10": {"Vzz_1e21_V_per_m2": 3.14, "asymmetry": 0.21, "isotope": "2H", "quadrupole_coupling_size_MHz": 0.217, "highest_NQR_line_MHz": 0.174}, "H11": {"Vzz_1e21_V_per_m2": 3.53, "asymmetry": 0.18, "isotope": "2H", "quadrupole_coupling_size_MHz": 0.244, "highest_NQR_line_MHz": 0.194}, "H12": {"Vzz_1e21_V_per_m2": 2.8, "asymmetry": 0.04, "isotope": "2H", "quadrupole_coupling_size_MHz": 0.194, "highest_NQR_line_MHz": 0.147}, "H13": {"Vzz_1e21_V_per_m2": 3.12, "asymmetry": 0.13, "isotope": "2H", "quadrupole_coupling_size_MHz": 0.216, "highest_NQR_line_MHz": 0.169}, "O1": {"Vzz_1e21_V_per_m2": 12.2, "asymmetry": 0.76, "isotope": "17O", "quadrupole_coupling_size_MHz": 7.57, "highest_NQR_line_MHz": 2.08}, "O2": {"Vzz_1e21_V_per_m2": -11.1, "asymmetry": 0.86, "isotope": "17O", "quadrupole_coupling_size_MHz": 6.86, "highest_NQR_line_MHz": 1.86}, "O3": {"Vzz_1e21_V_per_m2": -11.3, "asymmetry": 0.87, "isotope": "17O", "quadrupole_coupling_size_MHz": 6.97, "highest_NQR_line_MHz": 1.88}, "O4": {"Vzz_1e21_V_per_m2": -12.0, "asymmetry": 0.83, "isotope": "17O", "quadrupole_coupling_size_MHz": 7.45, "highest_NQR_line_MHz": 2.03}, "N1": {"Vzz_1e21_V_per_m2": -5.32, "asymmetry": 0.64, "Vzz_axis": "at 89° to the line to its nearest atom, an H", "isotope": "14N", "quadrupole_coupling_size_MHz": 2.63, "highest_NQR_line_MHz": 2.39}, "N2": {"Vzz_1e21_V_per_m2": -6.81, "asymmetry": 0.67, "Vzz_axis": "at 56° to its shortest bond (to C)", "isotope": "14N", "quadrupole_coupling_size_MHz": 3.37, "highest_NQR_line_MHz": 3.08}, "N3": {"Vzz_1e21_V_per_m2": -7.38, "asymmetry": 0.32, "Vzz_axis": "at 90° to the line to its nearest atom, an H", "isotope": "14N", "quadrupole_coupling_size_MHz": 3.65, "highest_NQR_line_MHz": 3.03}, "S": {"Vzz_1e21_V_per_m2": -22.8, "asymmetry": 0.84, "isotope": "33S", "quadrupole_coupling_size_MHz": 38.2, "highest_NQR_line_MHz": 21.2}}}, "ground_state": {"method": "r²SCAN+rVV10", "program": "dft", "energy_above_hull_meV_per_atom": 96, "magnetic_order": "none"}, "notes_on_the_results": {"notes": ["By Löwdin's projections, N1's p orbital along the axis of Vzz holds 1.53 electrons, and the two across it 1.26 each on average; N2's p orbital along the axis of Vzz holds 1.58 electrons, and the two across it 1.21 each on average; N3's p orbital along the axis of Vzz holds 1.66 electrons, and the two across it 1.29 each on average. These counts move charge from anions to cations, so they compare only between sites with like neighbours, and to about 0.03 electron. In our tests such counts followed large changes of a gradient, but not always those of about 10%.", "Where the asymmetry is near 1, Vzz's sign and axis say little.", "The remaining notes are on the crystal's structure and ground state.", "Its volume ends 8% smaller than in the measured structure from which it began. The calculation leaves out thermal and zero-point expansion."]}, "run_times": {"this_property": ["r²SCAN+rVV10 single point with electric field gradients (52 atoms, 90 k-points): 22 s on 16 vCPUs (AMD EPYC).", "r²SCAN+rVV10 single point (52 atoms, 90 k-points): 30 s on 16 vCPUs (AMD EPYC).", "Together these used 14 vCPU-minutes."]}}